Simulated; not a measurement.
{"formula": "LaRhPdSn", "space_group": "P-3m1", "property": "optical response and colour of a metal", "method": {"name": "r²SCAN", "program": "dft", "known_error": "In our tests on 21 metals, its reflectance near 633 nm missed the measured one by 4 percentage points in the median, but by 19 to 28 in copper, TiN and AuAl₂, and in an earlier test by 38 in VN."}, "notes": ["The spectrum is that of independent particles, without local fields or spin–orbit coupling. The free electrons' damping isn't calculated, but taken as 0.1 eV. The transitions between bands are smeared by 0.1 eV, and their lifetimes, which would smooth peaks and dips, are left out.", "A reflectance is a flat surface's at normal incidence, and the colour is that of its mirror reflection in daylight. They and ε are means over polarisations. The film is free-standing and has that mean ε, and the sunlight is AM1.5G. The sphere is far smaller than the wavelength, and a value for a range is a mean over photon energy.", "r²SCAN misplaces the f levels of La, so the transitions from or to them are unreliable.", "The lowest plasmon is taken as the first energy at which ε₁ rises through zero with an ε₂ under 2, or under 5 if that zero is sharp. The strongest peak of energy loss can lie far higher. Over 8 eV ε₁ often grazes zero, so the plasmon can be many eV wide, and another zero could have counted. Its energy hasn't been tested against measurement."], "structure": {"cell": {"a": 4.586, "c": 9.549}, "sites": [["La", "2d", "1/3", "2/3", 0.2406], ["Rh", "2d", "1/3", "2/3", 0.9318], ["Pd", "2d", "1/3", "2/3", 0.5703], ["Sn", "1a", 0, 0, 0], ["Sn", "1b", 0, 0, 0.5]], "relaxed_in": "r²SCAN", "starting_structure": "a calculated one from the Open Quantum Materials Database"}, "values": {"unscreened_plasma_energy_of_free_electrons_eV": 4.56, "least_unscreened_plasma_energy_over_polarisations_eV": 3.07, "polarisation_of_plasmon_and_onset": "across c", "lowest_plasmon_eV": 11.87, "interband_onset_eV": null, "reflectance_percent": {"450 nm": 45, "550 nm": 45, "633 nm": 49, "650 nm": 50}, "permittivity_at_633_nm": {"ε1": -0.85, "ε2": 12}, "interband_ε2": {"0.5 eV": 63, "0.75 eV": 22, "1 eV": 14, "1.25 eV": 17, "1.5 eV": 14, "2 eV": 11, "3 eV": 8.7, "5 eV": 7.9}, "plasmonic_quality_−ε1/ε2_at_633_nm": 0.07, "colour_CIELAB": {"L*": 73, "a*": 1, "b*": 2, "C*": 2}, "sunlight_absorbed_by_an_opaque_piece_percent": 43, "daylight_through_a_10_nm_film_percent": 35, "width_of_hyperbolic_range_eV": 0.0, "absorption_of_a_small_sphere_in_water_um2_per_um3": {"400 to 700 nm": 22, "700 to 1350 nm": 7.4}, "mean_interband_ε2_from_800_to_2500_nm": 21}, "ground_state": {"method": "r²SCAN", "program": "dft", "energy_above_hull_meV_per_atom": 43, "magnetic_order": "none"}, "notes_on_the_results": {"notes": ["The free electrons' plasma energy is 4.56 eV (5.1 across c and 3.1 along c). The plasmon is given for light polarised across c, where the crystal conducts best. That polarisation's ε₁ first rises through zero at 3.03 eV, but with an ε₂ of 7.7 that is too damped to count as a plasmon. The lowest zero that is sharp, or has little loss, is the plasmon at 11.87 eV.", "For light polarised across c, the ε₂ of the transitions between bands is already over 1 at 0.3 eV, the lowest energy that is looked at, so no onset is given. A clear window, in which it stays under 1 just above the plasmon, is looked for only where the plasmon lies under 5 eV.", "At 633 nm, by axis, ε is −3.5 + 10i across c and 4.5 + 14i along c. Depending on the polarisation, it reflects 51% across c and 43% along c, a contrast of 8 points.", "The absorption of a small sphere of it in water has no strong, clear peak between 0.5 and 5 eV, but rises to 60 μm² per μm³ by 5 eV. The sphere's plasmon needs ε₁ near −3.5 and a small ε₂.", "From 1.06 eV to 3.03 eV, ε₁ is negative for one polarisation and positive for another, and that is the widest of several such stretches. But to count as hyperbolic it has to be larger in size than ε₂ in both, and no such range is 0.05 eV wide. Within that stretch it comes nearest at 1.76 eV, where ε is −6.5 + 11i across c and 4.7 + 14i along c."]}, "run_times": {"this_property": ["r²SCAN single point with independent-particle optics (8 atoms, 450 k-points, 155 bands, k·p interpolation between the k-points): 1.9 min on 4 vCPUs (AMD EPYC)."]}}